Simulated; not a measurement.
{"formula": "GdV2O4", "space_group": "C2", "property": "band gap", "method": {"name": "HSE06, without phonons or spin–orbit coupling", "program": "dft", "known_error": "In our tests on 44 magnetic insulators of 3d metals, HSE06 missed the measured gap, mostly an edge of absorption, by 0.7 eV on average, and was usually too wide."}, "notes": ["Whether the gap is direct is judged in the zone of the magnetic cell, which is twice as large as the crystal's primitive cell and folds its bands.", "HSE06 can hold up moments and open a false gap in a compound that is really a metal, as many with one d electron or a mixed valence are.", "HSE06 with spin–orbit coupling isn't set up here for magnets.", "The remaining notes are on the crystal's structure and ground state.", "r²SCAN+U can choose the wrong magnetic order, or give one to a crystal that really has none.", "With a U, an order of the d orbitals can distort a crystal far more than it really does."], "caution": "The crystal's structure or ground state is in some doubt; see the notes after the results.", "values": {"band_gap_eV": 1.49, "gap_type": "direct", "least_direct_gap_eV": 1.49, "band_gap_with_spin_orbit_eV": null, "sizes_of_the_largest_moments_within_atomic_spheres_μB": {"Gd": 6.85, "V": 1.84}}, "structure": {"cell": {"a": 9.51, "b": 6.943, "c": 6.81, "beta": 134.21}, "sites": [["Gd", "2a", 0, 0, 0], ["Gd", "2b", 0, 0.2473, 0.5], ["V", "4c", 0.0063, 0.6254, 0.7544], ["V", "4c", 0.2478, 0.8696, 0.7538], ["O", "4c", 0.0019, 0.3365, 0.1851], ["O", "4c", 0.0021, 0.9128, 0.3186], ["O", "4c", 0.1827, 0.5818, 0.681], ["O", "4c", 0.1831, 0.6585, 0.1854]], "relaxed_in": "r²SCAN+U (U = 1 eV on V)", "starting_structure": "a calculated one from the Open Quantum Materials Database"}, "ground_state": {"method": "r²SCAN+U", "program": "dft", "energy_above_hull_meV_per_atom": 54, "band_gap_eV": 0.82, "magnetic_order": "antiferromagnetic"}, "notes_on_the_results": {"notes": ["The remaining notes are on the crystal's structure and ground state.", "The crystal's structure is within 0.1 Å of space group Fddd.", "The crystal's relaxation began in space group I4_1/amd with 14 atoms in the primitive cell, and didn't keep that symmetry.", "Against the structure on which the magnetic orders were first compared, the lowest one's relaxation strains the crystal by up to 3.4% and shifts atoms by up to 0.05 Å."]}, "run_times": {"this_property": ["HSE06 single point with band energies (28 atoms, 24 k-points, bands at 5 k-points, spin-polarised): 97 s on 16 vCPUs (AMD EPYC)."]}}